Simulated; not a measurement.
{"material": "amorphous In₈₉Sn₆Ga₅ oxide", "family": "amorphous oxide semiconductors", "design": {"base": "In", "second": "Sn", "second_percent": 6, "third": "Ga", "third_percent": 5, "fourth": null, "fourth_percent": 0}, "nominal_atomic_percent": {"Ga": 1.98, "In": 35.18, "O": 60.47, "Sn": 2.37}, "method": "One cell of this glass, which learned potentials quenched from the melt and DFT then relaxed. One cell's values scatter about the glass's. Springs kept the hot anions from pairing. So fast a quench leaves more disorder than a real glass has, and the composition may really crystallise or unmix. VASP then calculated the cells in r²SCAN+rVV10 at one k-point, without spin. A cell counts as relaxed if no force is over 0.15 eV/Å. A learned potential proposes how the ions follow a strain or a field, and directions in which it slides are pinned. That can leave one cell's modulus a fifth too high. The moduli are Voigt's averages, an upper bound. Neighbours are counted within 1.32 times the cation's usual distance to its three nearest anions, and their means are over the cations. The mean bond length averages each kind of bond's median. The formation energy is from the elements' crystals and molecules, whose runs had their own cutoff and k-meshes, with no correction. The electrons' responses are plain r²SCAN's. ε∞ is from our DFT code, by perturbation theory on a 3×3×3 mesh, with the cells as VASP had relaxed them. The ions' part of κ is VASP's, with Born charges from a finite field at one k-point. The spectrum is VASP's, of independent electrons on a 3×3×3 mesh, with the empty bands raised by HSE06's shift. Tauc's line is fitted where α is 30,000 to 200,000 per cm, and no gap is given where it ends well below the cells' lowest transitions. The index is at 633 nm, from our DFT code's ε∞, with that spectrum's dispersion.", "check_against_measurements": {"summary": "Against measurements on dense films and bulk glasses of oxides and oxynitrides, this method's mean error, and its root-mean-square error in a change, were: density 1% low and 5% (45 cases); Young's modulus 18% low and 21% (29 cases); index 1% high and 3% (34 cases); dielectric constant κ 3% low and 37% (76 cases); Tauc gap 13% low and 23% (31 cases, and 1 with no value). Over amorphous materials of all sorts, they were 1% high and 2% for 50 bond lengths, and 1% high and 13% for 53 coordination numbers. No formation energy or thermal conductivity was compared. Those cases had ε∞ from VASP's finite field at one k-point, so the index and κ with our DFT code's ε∞ haven't been compared with measurements.", "properties": {"density": {"bar": "met", "least_change_taken_as_resolved": "12%"}, "Young's modulus": {"bar": "missed, with an error in a change of 21% (23% among films), against a bar of 11% and 64% for predicting no change", "least_change_taken_as_resolved": "26%"}, "refractive index": {"bar": "missed, with an error in a change of 4.1% among films, against a bar of 3.5% and 19% for predicting no change", "least_change_taken_as_resolved": "7%"}, "dielectric constant κ": {"bar": "missed, with an error in a change of 37% (45% among films), against a bar of 15% and 90% for predicting no change", "least_change_taken_as_resolved": "57%"}, "mean bond length": {"bar": "missed, with an error in a change of 2.7% among films, against a bar of 2% and 22% for predicting no change", "least_change_taken_as_resolved": "4%"}, "mean coordination number": {"bar": "missed, with an error in a change of 13% (15% among films), against a bar of 10% and 69% for predicting no change", "least_change_taken_as_resolved": "17%"}}}, "atoms_in_the_cell": {"Ga": 2, "In": 36, "O": 61, "Sn": 2}, "density_g_per_cm3": 6.845, "youngs_modulus_gpa": 108.317, "mean_coordination": 5.7, "mean_bond_length_angstrom": 2.157, "formation_energy_ev_per_atom": -1.791, "static_dielectric_constant": 16.941, "refractive_index": 2.208, "bulk_modulus_gpa": 121.047, "shear_modulus_gpa": 40.092, "electronic_dielectric_constant": 4.522, "hse06_gap_between_levels_at_gamma_ev": 2.012, "failures": [], "structure_from_the_learned_potential": {"cubic_cell_side_angstrom": 11.03, "positions_angstrom": {"Ga": [[3.453, 0.262, 10.256], [6.291, 7.634, 3.291]], "In": [[4.291, 1.603, 2.74], [10.509, 10.914, 7.354], [10.726, 2.408, 10.437], [5.823, 5.623, 5.498], [8.355, 5.192, 0.216], [7.808, 0.661, 5.354], [1.118, 6.683, 2.149], [0.272, 5.769, 10.19], [5.842, 0.225, 8.155], [11.019, 3.63, 2.515], [2.964, 5.461, 7.382], [2.146, 1.897, 7.987], [2.469, 3.594, 4.513], [6.842, 10.652, 2.136], [0.684, 7.985, 7.449], [2.931, 7.269, 4.705], [10.377, 2.687, 5.47], [8.235, 2.464, 8.344], [10.068, 8.984, 4.526], [3.282, 7.004, 10.409], [9.115, 8.29, 1.431], [3.954, 8.75, 7.548], [4.364, 4.856, 2.459], [0.971, 9.557, 10.334], [4.771, 2.697, 6.339], [3.622, 9.354, 1.891], [6.117, 5.411, 8.96], [4.714, 10.47, 4.827], [7.439, 8.383, 6.759], [8.737, 10.378, 9.962], [8.915, 5.897, 3.786], [1.727, 0.147, 4.763], [6.171, 2.069, 0.107], [9.891, 0.429, 2.269], [2.783, 3.65, 0.052], [7.594, 3.01, 3.022]], "O": [[2.321, 5.473, 3.527], [3.642, 1.556, 4.909], [3.022, 3.145, 2.209], [4.248, 6.904, 6.337], [7.425, 4.566, 4.537], [2.306, 8.169, 2.972], [4.581, 4.054, 4.659], [4.093, 2.033, 10.448], [1.374, 7.524, 0.179], [2.286, 5.489, 9.342], [0.908, 2.338, 4.034], [9.44, 3.811, 7.12], [2.505, 10.339, 0.486], [3.245, 10.854, 3.257], [9.474, 7.095, 5.666], [0.391, 9.478, 6.084], [7.165, 0.922, 9.591], [5.781, 3.197, 1.985], [5.063, 4.557, 7.409], [4.058, 5.245, 0.415], [8.935, 4.323, 2.03], [6.866, 7.429, 5.03], [7.35, 9.182, 8.75], [10.463, 9.424, 8.817], [10.174, 10.02, 0.518], [10.446, 4.526, 4.35], [7.675, 6.945, 2.339], [3.099, 9.447, 5.681], [10.562, 6.522, 8.363], [10.969, 1.928, 1.34], [5.499, 9.27, 3.123], [0.109, 10.562, 3.649], [4.703, 10.026, 9.444], [8.663, 9.87, 5.954], [7.077, 3.696, 9.871], [9.022, 1.776, 3.974], [2.275, 8.375, 8.767], [4.65, 8.104, 0.575], [8.611, 9.794, 2.957], [0.964, 4.806, 1.03], [5.15, 0.406, 1.197], [1.867, 0.212, 9.207], [6.665, 1.798, 6.855], [9.767, 1.1, 9.209], [1.459, 2.996, 9.63], [4.913, 7.288, 8.947], [7.912, 1.356, 1.451], [6.22, 0.763, 3.993], [6.94, 6.531, 10.485], [10.363, 7.424, 3.042], [0.865, 1.213, 6.471], [5.706, 9.786, 6.616], [1.593, 6.573, 6.222], [9.227, 1.361, 6.693], [7.439, 6.25, 7.46], [2.526, 3.564, 6.652], [4.862, 6.522, 3.541], [7.428, 9.388, 0.411], [9.798, 4.204, 10.02], [9.773, 6.728, 0.275], [4.089, 1.247, 7.682]], "Sn": [[9.335, 5.733, 7.068], [6.099, 8.421, 10.236]]}}, "structure_relaxed_by_dft": {"cubic_cell_side_angstrom": 11.0, "positions_angstrom": {"Ga": [[3.368, 0.25, 10.07], [6.297, 7.591, 3.213]], "In": [[4.309, 1.626, 2.74], [10.764, 0.039, 7.59], [10.534, 2.516, 10.502], [5.823, 5.557, 5.455], [8.329, 5.357, 0.406], [7.829, 0.637, 5.308], [1.09, 6.709, 2.172], [0.288, 5.754, 10.199], [5.837, 0.133, 8.077], [10.985, 3.678, 2.602], [2.995, 5.526, 7.373], [2.18, 2.046, 8.027], [2.462, 3.61, 4.524], [6.839, 10.649, 2.094], [0.571, 7.972, 7.361], [2.961, 7.295, 4.657], [10.354, 2.655, 5.516], [8.154, 2.368, 8.292], [10.053, 9.035, 4.565], [3.286, 6.955, 10.398], [9.121, 8.334, 1.479], [3.886, 8.711, 7.507], [4.352, 4.839, 2.446], [0.933, 9.458, 10.307], [4.772, 2.663, 6.323], [3.632, 9.406, 1.819], [6.103, 5.325, 8.932], [4.717, 10.444, 4.784], [7.428, 8.281, 6.694], [8.696, 10.32, 9.926], [8.848, 5.912, 3.885], [1.734, 0.159, 4.784], [6.104, 2.053, 0.046], [9.907, 0.461, 2.258], [2.712, 3.622, 0.104], [7.563, 2.966, 2.999]], "O": [[2.305, 5.483, 3.528], [3.636, 1.506, 4.946], [3.004, 3.138, 2.224], [4.315, 6.912, 6.268], [7.408, 4.466, 4.548], [2.354, 8.168, 2.906], [4.588, 3.988, 4.589], [3.98, 2.013, 10.401], [1.403, 7.497, 0.197], [2.304, 5.431, 9.327], [0.903, 2.361, 4.042], [9.399, 3.732, 7.167], [2.478, 10.32, 0.386], [3.242, 10.857, 3.217], [9.562, 7.173, 5.887], [0.386, 9.611, 6.126], [7.106, 0.827, 9.549], [5.776, 3.208, 1.92], [5.067, 4.528, 7.335], [4.047, 5.2, 0.413], [8.939, 4.338, 2.117], [7.064, 7.25, 4.887], [7.298, 9.119, 8.683], [10.377, 9.371, 8.814], [10.158, 10.027, 0.525], [10.4, 4.56, 4.486], [7.668, 6.868, 2.231], [3.077, 9.428, 5.626], [10.592, 6.441, 8.374], [10.961, 1.993, 1.388], [5.525, 9.245, 3.118], [0.164, 10.525, 3.605], [4.626, 9.948, 9.344], [8.493, 9.763, 5.775], [6.961, 3.56, 9.724], [9.035, 1.779, 3.966], [2.204, 8.313, 8.706], [4.657, 8.085, 0.573], [8.597, 9.819, 2.936], [0.946, 4.815, 1.073], [5.133, 0.401, 1.17], [1.727, 0.193, 9.022], [6.645, 1.715, 6.783], [9.715, 1.126, 9.266], [1.34, 2.999, 9.676], [4.874, 7.21, 8.907], [7.917, 1.38, 1.399], [6.214, 0.826, 3.928], [6.92, 6.488, 10.427], [10.306, 7.419, 3.14], [0.935, 1.366, 6.471], [5.674, 9.677, 6.541], [1.647, 6.629, 6.192], [9.251, 1.231, 6.716], [7.411, 6.18, 7.428], [2.555, 3.632, 6.65], [4.869, 6.497, 3.53], [7.4, 9.337, 0.396], [9.65, 4.318, 10.088], [9.818, 6.81, 0.326], [4.09, 1.259, 7.739]], "Sn": [[9.323, 5.658, 7.127], [6.078, 8.362, 10.176]]}}, "run_times": ["r²SCAN response to a field in our DFT code, 4 runs (99 to 101 atoms): 27 to 33 s each on one H100."]}